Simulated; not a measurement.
{"formula": "Ag5Zn2Ga2", "space_group": "P-1", "property": "electric field gradients and quadrupole couplings", "method": {"name": "r²SCAN", "program": "dft", "known_error": "In our tests on 74 crystals, 83 quadrupole couplings of various elements lay typically 10% from the measured ones, and within 25% four times in five, though small ones can be far off."}, "notes": ["The gradients are for atoms at rest. Vzz is the tensor's principal value of largest size. A coupling is the size of eQVzz/h, for the isotope's tabulated quadrupole moment Q (Stone, IAEA, INDC(NDS)-0833, 2021). A site's number counts its element's sites in the structure's order."], "caution": "Some of these results are doubtful; see the notes after them.", "structure": {"cell": {"a": 4.845, "b": 4.894, "c": 6.616, "alpha": 82.35, "beta": 74.69, "gamma": 78.01}, "sites": [["Ag", "1a", 0, 0, 0], ["Ag", "2i", 0.3191, 0.6758, 0.6602], ["Ag", "2i", 0.4293, 0.8943, 0.2295], ["Zn", "2i", 0.1167, 0.2306, 0.5578], ["Ga", "2i", 0.2255, 0.4459, 0.1158]], "relaxed_in": "r²SCAN", "starting_structure": "a calculated one from the Alexandria database"}, "values": {"sites": {"Ag1": {"Vzz_1e21_V_per_m2": 1.52, "asymmetry": 0.85}, "Ag2": {"Vzz_1e21_V_per_m2": -2.4, "asymmetry": 0.45}, "Ag3": {"Vzz_1e21_V_per_m2": 2.41, "asymmetry": 0.35}, "Zn": {"Vzz_1e21_V_per_m2": 1.21, "asymmetry": 0.35, "isotope": "67Zn", "quadrupole_coupling_size_MHz": 3.56, "highest_NQR_line_MHz": 1.04}, "Ga": {"Vzz_1e21_V_per_m2": -2.84, "asymmetry": 0.29, "Vzz_axis": "at 26° to its shortest bond (to Ag)", "isotope": "69Ga", "quadrupole_coupling_size_MHz": 11.8, "highest_NQR_line_MHz": 5.96}}}, "ground_state": {"method": "r²SCAN", "program": "dft", "energy_above_hull_meV_per_atom": 56, "magnetic_order": "none"}, "notes_on_the_results": {"notes": ["By Löwdin's projections, Ga's p orbital along the axis of Vzz holds 0.98 electrons, and the two across it 0.87 each on average. These counts move charge from anions to cations, so they compare only between sites with like neighbours, and to about 0.03 electron. In our tests an imbalance of under 0.2 electron followed the gradient poorly.", "At Ag1, Ag2, Ag3 and Zn, a coarser mesh of k-points may change the gradient by up to a quarter, or by 0.04 × 10²¹ V/m² where it is small.", "Where the asymmetry is near 1, Vzz's sign and axis say little."]}, "run_times": {"this_property": ["r²SCAN single point with electric field gradients, 2 runs (9 atoms): 41 s (1,352 k-points) and 88 s (2,856 k-points) on 16 vCPUs (AMD EPYC).", "r²SCAN single point (9 atoms, 600 k-points): 30 s on 16 vCPUs (AMD EPYC).", "Together these used 42 vCPU-minutes."]}}